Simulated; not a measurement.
{"formula": "TiFeNi14", "space_group": "P4/mmm", "property": "relaxed structure and formation energy", "method": {"name": "r²SCAN", "program": "dft", "known_error": "On magnetic metals in our tests, it missed measured formation enthalpies by 0.08 eV per atom and volumes by 2% on average. Its competing phases and elements may have used any of our builds. Put on one zero, their energies agreed within 0.13 meV per atom in nine of ten, but about one magnetic run in fifty ended in another state."}, "notes": ["A learned potential took the relaxation's first steps, and DFT finished it. No distortion of lower symmetry was looked for, except any that an order of spins or orbitals brings, so the crystal may be unstable against one.", "The hull is built from a list of measured and predicted phases of these elements, in the same method. Most of those were relaxed by a learned potential and then loosely by DFT, which in a few left the potential's cell as it was.", "In our tests the cohesive energies of 22 transition metals missed by 0.4 eV per atom on average, and a compound carries its elements' errors in proportion.", "The states at the Fermi level are averaged over about 0.1 eV.", "A label such as Ni1 counts that element's sites, in the structure's order.", "The formation energy is relative to ω-Ti (lower in r²SCAN than its usual form), ferromagnetic bcc Fe and ferromagnetic fcc Ni.", "Our list of phases has no other structure of this formula, so none was compared.", "r²SCAN puts the magnetic metals Cr, Fe and Co too low in energy beside many of their compounds, so one that has been made can seem unstable, most of all where that element is among its competing phases. In our tests, the formation energies of CoSb, Co₂P, Zr₂Co, HfCo₂, FeGe, FeSi and Cr₃Si lay about 0.1 to 0.2 eV per atom above measured ones, but those of Pt's alloys with Cr or Fe (CrPt₃, FePt, FePt₃ and Fe₃Pt) lay about as far below.", "r²SCAN can give a metal moments that are too large, or that the real one lacks, and can choose the wrong order."], "values": {"formation_energy_eV_per_atom": -0.107, "energy_above_hull_meV_per_atom": 43, "cohesive_energy_eV_per_atom": 4.76, "band_gap_eV": 0.0, "states_at_fermi_level_per_eV_per_atom": 1.13, "unenhanced_sommerfeld_coefficient_mJ_per_K2_per_mol_of_atoms": 2.66, "density_g_per_cm3": 8.86, "volume_Å3_per_atom": 10.85, "magnetic_order": "ferromagnetic", "kind_of_order_is_decided_in_this_method": true, "net_moment_μB_per_formula_unit": 11.24, "dimensions_of_bonding": 3, "is_polar": false, "nearest_neighbours_Å": {"Ni–Ni": 2.46, "Fe–Ni": 2.49, "Ti–Ni": 2.49}, "neighbours": {"Ti": "12 Ni (4 at 2.49 and 8 at 2.51 Å) [cuboctahedron]", "Fe": "12 Ni at 2.49 Å [cuboctahedron]", "Ni1, Ni2 and Ni3": "12 Ni at 2.46 to 2.49 Å [cuboctahedron]", "Ni4": "2 Ti at 2.49 Å, 2 Fe at 2.49 Å and 8 Ni at 2.50 Å [cuboctahedron]", "Ni5": "10 Ni at 2.46 to 2.51 Å, 1 Fe at 2.49 Å and 1 Ti at 2.51 Å [cuboctahedron]"}, "shortest_distances_of_other_pairs_Å": {"Ti–Fe": 3.52}, "lowest_mixture_of_other_formulas": [{"formula": "FeNi8", "space_group": "I4/mmm", "share_of_atoms": 0.562, "formation_energy_eV_per_atom": -0.06, "structure_is_from": "Alexandria"}, {"formula": "TiNi3", "space_group": "P6_3/mmc", "share_of_atoms": 0.25, "formation_energy_eV_per_atom": -0.465, "structure_is_from": "the Materials Project"}, {"formula": "Ni", "share_of_atoms": 0.188}], "energy_above_that_mixture_meV_per_atom": 43}, "structure": {"cell": {"a": 4.972, "c": 7.021}, "sites": [["Ti", "1a", 0, 0, 0], ["Fe", "1c", 0.5, 0.5, 0], ["Ni", "1b", 0, 0, 0.5], ["Ni", "1d", 0.5, 0.5, 0.5], ["Ni", "2e", 0, 0.5, 0.5], ["Ni", "2f", 0, 0.5, 0], ["Ni", "8r", 0.252, 0.252, 0.2539]], "relaxed_in": "r²SCAN", "before_relaxation": {"source": "a calculated one from the Alexandria database", "space_group": "P4/mmm", "cell": {"a": 5.025, "c": 7.074}, "sites": [["Ti", "1a", 0, 0, 0], ["Fe", "1c", 0.5, 0.5, 0], ["Ni", "1b", 0, 0, 0.5], ["Ni", "1d", 0.5, 0.5, 0.5], ["Ni", "2e", 0, 0.5, 0.5], ["Ni", "2f", 0, 0.5, 0], ["Ni", "8r", 0.252, 0.252, 0.2526]]}}, "notes_on_the_results": {"notes": ["The relaxed crystal is itself among the listed phases, one from Alexandria."]}, "run_times": {"relaxation_and_ground_state": ["The learned potential PET-OMat, first guess at the structure, which DFT may not use (16 atoms): 7 s on 4 vCPUs (Intel Xeon).", "r²SCAN single point (16 atoms, 64 k-points, spin-polarised): 39 s on 4 vCPUs (AMD EPYC).", "r²SCAN single point, 5 runs (spin-polarised): from 29 s (32 atoms, 128 k-points, light settings) to 5.1 min (64 atoms, 64 k-points, light settings) on 16 vCPUs (AMD EPYC), summing to 11 min.", "r²SCAN relaxation, 2 runs (spin-polarised): 18 s (16 atoms, 216 k-points, 5 steps) and 3.1 min (32 atoms, 108 k-points, 7 steps) on 16 vCPUs (AMD EPYC).", "r²SCAN single point, 3 runs (16 atoms, 256 k-points, light settings): from 15 s to 29 s (spin-polarised) on 4 vCPUs (AMD EPYC), summing to 71 s.", "r²SCAN single point, 4 runs (spin-polarised): from 25 s (32 atoms, 128 k-points, light settings) to 2.7 min (32 atoms, 480 k-points) on 16 vCPUs (AMD EPYC), summing to 4.5 min.", "r²SCAN relaxation (32 atoms, 128 k-points, spin-polarised, 5 steps): 3.6 min on 16 vCPUs (AMD EPYC).", "r²SCAN single point with band energies (16 atoms, 1,210 k-points, bands at 144 k-points, spin-polarised): 68 s on 16 vCPUs (AMD EPYC).", "Together these used 6.4 vCPU-hours."]}}